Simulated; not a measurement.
{"formula": "SrPd2Al10", "space_group": "Cmcm", "property": "optical response and colour of a metal", "method": {"name": "r²SCAN", "program": "dft", "known_error": "In our tests on 21 metals, its reflectance near 633 nm missed the measured one by 4 percentage points in the median, but by 19 to 28 in copper, TiN and AuAl₂, and in an earlier test by 38 in VN."}, "notes": ["The spectrum is that of independent particles, without local fields or spin–orbit coupling. The free electrons' damping isn't calculated, but taken as 0.1 eV. The transitions between bands are smeared by 0.1 eV, and their lifetimes, which would smooth peaks and dips, are left out.", "A reflectance is a flat surface's at normal incidence, and the colour is that of its mirror reflection in daylight. They and ε are means over polarisations. The film is free-standing and has that mean ε, and the sunlight is AM1.5G. The sphere is far smaller than the wavelength, and a value for a range is a mean over photon energy.", "The lowest plasmon is taken as the first energy at which ε₁ rises through zero with an ε₂ under 2, or under 5 if that zero is sharp. The strongest peak of energy loss can lie far higher. Over 8 eV ε₁ often grazes zero, so the plasmon can be many eV wide, and another zero could have counted. Its energy hasn't been tested against measurement."], "values": {"unscreened_plasma_energy_of_free_electrons_eV": 3.75, "least_unscreened_plasma_energy_over_polarisations_eV": 2.99, "polarisation_of_plasmon_and_onset": "along c", "lowest_plasmon_eV": 15.38, "interband_onset_eV": null, "reflectance_percent": {"450 nm": 69, "550 nm": 68, "633 nm": 70, "650 nm": 70}, "permittivity_at_633_nm": {"ε1": -15, "ε2": 31}, "interband_ε2": {"0.5 eV": 135, "0.75 eV": 83, "1 eV": 60, "1.25 eV": 51, "1.5 eV": 45, "2 eV": 30, "3 eV": 17, "5 eV": 5.1}, "plasmonic_quality_−ε1/ε2_at_633_nm": 0.48, "colour_CIELAB": {"L*": 86, "a*": 1, "b*": 0, "C*": 1}, "sunlight_absorbed_by_an_opaque_piece_percent": 29, "daylight_through_a_10_nm_film_percent": 14, "width_of_hyperbolic_range_eV": 0.0, "absorption_of_a_small_sphere_in_water_um2_per_um3": {"400 to 700 nm": 9.8, "700 to 1350 nm": 2.9}, "mean_interband_ε2_from_800_to_2500_nm": 69}, "structure": {"cell": {"a": 9.164, "b": 10.411, "c": 9.296}, "sites": [["Sr", "4c", 0, 0.1228, 0.25], ["Pd", "8d", 0.25, 0.25, 0], ["Al", "8e", 0.2232, 0, 0], ["Al", "8f", 0, 0.1632, 0.6044], ["Al", "8f", 0, 0.3864, 0.0615], ["Al", "8g", 0.143, 0.6211, 0.25], ["Al", "8g", 0.2352, 0.3699, 0.25]], "relaxed_in": "r²SCAN", "starting_structure": "a calculated one from the Alexandria database"}, "ground_state": {"method": "r²SCAN", "program": "dft", "energy_above_hull_meV_per_atom": 31, "magnetic_order": "none"}, "notes_on_the_results": {"notes": ["The free electrons' plasma energy is 3.75 eV (3.8 along a, 3.0 along b and 4.3 along c). The plasmon is given for light polarised along c, where the crystal conducts best. With the transitions between bands, the lowest plasmon lies at 15.38 eV, where that polarisation's ε₁ rises through zero and ε₂, with the free electrons' part, is 0.37.", "For light polarised along c, the ε₂ of the transitions between bands is already over 1 at 0.3 eV, the lowest energy that is looked at, so no onset is given. A clear window, in which it stays under 1 just above the plasmon, is looked for only where the plasmon lies under 5 eV.", "At 633 nm, depending on the polarisation, it reflects 69% along a, 69% along b and 72% along c, a contrast of 4 points by the unrounded values.", "The absorption of a small sphere of it in water has no strong, clear peak between 0.5 and 5 eV, but rises to 92 μm² per μm³ by 5 eV. The sphere's plasmon needs ε₁ near −3.5 and a small ε₂."]}, "run_times": {"this_property": ["r²SCAN single point with independent-particle optics (26 atoms, 150 k-points, 75-point k-mesh for the optics, 240 bands, k·p interpolation between the k-points): 99 s on 16 vCPUs (AMD EPYC)."]}}